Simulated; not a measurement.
{"formula": "La3Rh4Sn13", "space_group": "Pm-3n", "property": "Mössbauer parameters", "of": {"nucleus": "119Sn"}, "method": {"name": "r²SCAN", "program": "dft", "known_error": "In our tests its isomer shifts missed 27 measured ones by 0.12 mm/s on average, and its splittings were typically a quarter off, and too large for tin(II)."}, "notes": ["The parameters are for atoms at rest. Velocities are for the γ ray of 23.87 keV. The splitting has the sign of eQVzz, for the excited level's tabulated quadrupole moment Q of −132 mb (Stone, IAEA, INDC(NDS)-0833, 2021). A site's number counts its element's sites in the structure's order.", "The isomer shift is against CaSnO₃ or SnO₂, from the density at the nucleus by a straight line that is fitted to the measured shifts of 27 sites. How well it ranks similar crystals hasn't been tested.", "Spin–orbit coupling is left out, which can move the gradients at and beside Sn. In our tests it moved some heavy elements' by next to nothing, and Bi's in Bi₂Se₃ by over half."], "values": {"sites": {"Sn1": {"isomer_shift_mm_per_s": 2.67, "quadrupole_splitting_mm_per_s": 0}, "Sn2": {"isomer_shift_mm_per_s": 2.13, "quadrupole_splitting_mm_per_s": -1.85, "Vzz_1e21_V_per_m2": 21.1, "asymmetry": 0.59, "Vzz_axis": "at 90° to its shortest bond (to Rh)"}}, "mean_isomer_shift_mm_per_s": 2.17}, "structure": {"cell": {"a": 9.808}, "sites": [["La", "6c", 0.25, 0, 0.5], ["Rh", "8e", 0.25, 0.25, 0.25], ["Sn", "2a", 0, 0, 0], ["Sn", "24k", 0, 0.1536, 0.3052]], "relaxed_in": "r²SCAN", "starting_structure": "a measured one from the Crystallography Open Database"}, "ground_state": {"method": "r²SCAN", "program": "dft", "energy_above_hull_meV_per_atom": 0, "magnetic_order": "none"}, "notes_on_the_results": {"notes": ["By Löwdin's projections, Sn1's valence shell holds 1.65 s and 2.37 p electrons; Sn2's valence shell holds 1.45 s and 2.57 p electrons, of which the p orbital along the axis of Vzz holds 0.73 electrons, and the two across it 0.92 each on average. These counts move charge from anions to cations, so they compare only between sites with like neighbours, and to about 0.03 electron. In our tests an imbalance of under 0.2 electron followed the gradient poorly. In a few test crystals an s electron was worth about +3.6 mm/s of shift, and a p electron −0.4."]}, "run_times": {"this_property": ["r²SCAN single point with electric field gradients, 2 runs (40 atoms): 19 s (54 k-points) and 36 s (108 k-points) on 16 vCPUs (AMD EPYC).", "r²SCAN single point (40 atoms, 5×5×5 k-mesh): 53 s on 16 vCPUs (AMD EPYC).", "Together these used 29 vCPU-minutes."]}}